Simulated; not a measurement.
{"material": "amorphous Al₈₆Mg₁₄ oxide", "nominal_atomic_percent": {"Al": 35.39, "Mg": 5.76, "O": 58.85}, "how_its_cells_were_made": "The learned potential PET-MAD-S 1.6 cooled 6 melts of about 102 atoms (starting temperature 3100 to 3500 K) at 68 to 77 K/ps, with its pressure corrected to DFT's, to 45% of their starting temperature, and then to 300 K in a few ps. VASP, in r²SCAN+rVV10 without spin, then relaxed each glass's atoms and volume at 0 K. Springs kept the hot anions from pairing. So fast a quench leaves more disorder than a real glass has, and the composition may really crystallise or unmix.", "cell": "Number 3 of 6. One cell's values scatter about the glass's.", "atoms_in_the_cell": {"Al": 36, "Mg": 6, "O": 60}, "structure": {"method": "A learned potential's quench, last relaxed in r²SCAN+rVV10 by our DFT code.", "cubic_cell_side_angstrom": 10.242, "positions_angstrom": {"Al": [[9.18, 3.01, 3.82], [0.41, 5.25, 4.93], [9.44, 2.8, 6.96], [4.64, 9.38, 0.17], [0.82, 5.03, 8.07], [2.85, 6.5, 6.47], [1.28, 5.17, 1.06], [1.22, 1.36, 10.24], [8.95, 3.17, 0.85], [7.53, 4.56, 5.54], [9.37, 8.0, 9.12], [7.69, 5.75, 10.13], [6.94, 1.87, 6.61], [3.05, 3.09, 1.75], [7.44, 1.27, 2.39], [7.49, 5.21, 2.9], [2.04, 9.09, 8.42], [5.23, 6.53, 1.15], [2.16, 2.31, 7.78], [5.95, 6.65, 7.4], [5.76, 9.93, 7.69], [1.24, 8.69, 1.2], [4.45, 3.98, 6.44], [8.92, 6.51, 6.86], [2.74, 6.83, 9.69], [2.66, 6.73, 2.91], [2.28, 2.69, 4.58], [5.3, 0.17, 4.6], [1.09, 0.46, 6.03], [7.35, 8.6, 3.71], [9.84, 10.03, 3.37], [7.62, 8.65, 0.85], [5.34, 1.78, 0.34], [8.2, 0.98, 9.34], [2.95, 0.23, 2.53], [6.86, 3.81, 8.63]], "Mg": [[3.77, 4.12, 9.57], [9.71, 7.25, 3.58], [2.47, 8.91, 4.71], [5.17, 6.74, 4.48], [5.32, 3.19, 3.49], [8.71, 9.64, 6.47]], "O": [[9.92, 6.8, 5.47], [0.69, 8.69, 9.58], [8.0, 2.49, 8.08], [3.67, 0.09, 4.16], [6.21, 1.39, 3.68], [2.48, 7.26, 7.99], [7.41, 0.33, 7.62], [2.47, 8.61, 2.64], [8.4, 9.54, 9.81], [0.6, 3.4, 4.56], [2.42, 2.67, 0.16], [6.67, 5.54, 1.32], [1.0, 0.0, 4.36], [9.17, 1.37, 3.01], [5.48, 3.08, 9.37], [2.49, 2.0, 2.98], [7.18, 6.26, 6.17], [2.68, 4.74, 2.03], [7.9, 3.27, 2.39], [3.17, 8.65, 9.87], [4.25, 6.0, 10.05], [4.44, 6.66, 2.66], [4.37, 0.4, 1.36], [6.27, 4.79, 4.17], [3.16, 7.11, 4.86], [3.85, 3.52, 4.85], [1.86, 9.29, 6.66], [6.21, 3.61, 6.73], [8.15, 2.62, 5.41], [1.89, 0.77, 8.67], [1.85, 5.16, 9.53], [8.72, 9.27, 4.56], [10.14, 4.25, 1.43], [4.53, 5.77, 6.63], [8.5, 7.21, 0.26], [5.22, 0.33, 9.25], [8.15, 4.11, 9.88], [1.59, 5.25, 6.41], [9.84, 1.03, 6.7], [10.01, 8.7, 2.24], [5.88, 8.73, 4.58], [9.83, 6.23, 8.44], [9.03, 4.57, 6.66], [7.15, 1.5, 0.59], [7.42, 9.67, 2.28], [2.18, 1.8, 6.1], [1.07, 6.1, 3.47], [6.67, 5.65, 8.68], [9.69, 1.76, 10.19], [7.75, 7.01, 3.14], [0.63, 3.24, 7.95], [1.56, 0.23, 1.28], [1.73, 6.91, 1.03], [5.43, 8.27, 7.59], [8.61, 8.12, 7.55], [8.83, 4.8, 4.11], [5.49, 0.83, 6.26], [5.88, 8.16, 0.63], [3.45, 3.46, 7.75], [4.78, 2.97, 1.63]]}}, "density": {"method": "The volume that VASP's r²SCAN+rVV10 gave after the learned potential's quench.", "known_error": "It was 4% from the measured density (root mean square) in 45 oxide glasses and dense films.", "g_per_cm3": 3.21}, "thermal_conductivity": {"method": "Calculated by the harmonic theory of Allen and Feldman, in r²SCAN+rVV10 without spin, by our plane-wave PAW DFT code. That relaxed the cell's atoms again at its volume, to 0.003 eV/Å, and found its force constants by perturbation theory, at 500 eV and Γ. They were interpolated to 4×4×4 wavevectors, with the long-ranged forces of the Born charges. A mode's diffusivity sums its couplings to the others by the heat flux, and we gave that sum's delta function a Gaussian's standard deviation of 1.5 meV, which is four spacings of the lower half of the modes. The modes have Bose–Einstein statistics, and the structure is frozen at every temperature. Anharmonicity, the long free paths of sound waves, any electrons' heat and a film's interfaces are left out.", "known_error": "It usually reads low, and it failed its check on films. For about 55 bulk oxide glasses at room temperature, it gave a median 0.8 of the measured value, and 0.65 to 1.1 for eight in ten. About a quarter of those were measured as diffusivities, which we multiplied by our own heat capacities. For 19 oxide and nitride films the median was 0.8 too, but that range was 0.5 to 1.6, and it predicted the changes between one laboratory's films no better than assuming none. In–Zn and In–Ga–Zn oxides read 0.45 to 0.75, and no oxide of Hf or Zr could be checked. Other temperatures are nearly unchecked, and the cold values can be much lower still, as Si₃N₄'s was at 100 K.", "at_300_k_w_per_m_k": 1.6, "along_x_y_and_z_at_300_k_w_per_m_k": [1.46, 1.72, 1.62], "by_temperature_w_per_m_k": {"100 K": 0.607, "150 K": 0.972, "200 K": 1.25, "250 K": 1.45, "300 K": 1.6, "400 K": 1.79, "500 K": 1.9, "600 K": 1.97}}, "dielectric_response": {"method": "Perturbation theory in r²SCAN+rVV10 by our DFT code, on a shifted 2×2×2 mesh, with the ions' part from the harmonic modes at Γ. One soft mode can dominate that part in a cell.", "known_error": "These weren't themselves checked against measurements. In 356 oxide cells both constants were a median 2% above those of a method in VASP, whose static constant erred by about 25% against measured oxides. That one was 1.6 to 1.8 times too high for five of nine films with much La or Zr, and only 0.4 to 0.6 of the four highest measured constants, those of Nb₂O₅, SrTa₂O₆, LaLuO₃ and a bismuth borate.", "electronic_dielectric_constant": 2.86, "static_dielectric_constant": 9.43, "mean_born_charges_e": {"Al": 2.75, "Mg": 2.04, "O": -1.86}}, "run_times": ["r²SCAN+rVV10 relaxation, perturbation theory with a field and Allen–Feldman sums in our DFT code (102 atoms): 366 s on 16 vCPUs (AMD EPYC)."]}